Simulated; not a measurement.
{"formula": "Lu5Sn3", "space_group": "P6_3/mcm", "property": "relaxed structure and ground state", "method": {"name": "BLYP", "program": "dft", "in_general": "The crystal is relaxed with density functional theory in a plane-wave PAW code, using BLYP, a GGA functional, with spin. DFT starts from a learned potential's guess (PET-MAD or PET-OMat) where that lies near the starting structure, and from the starting structure too where the guess goes far. A few collinear magnetic orders are tried wherever a moment survives, and the relaxation keeps the starting symmetry unless such an order lowers it. All this is at 0 K, for perfectly ordered crystals, without zero-point energy, spin–orbit coupling, a Hubbard U or long-range dispersion forces."}, "values": {"volume_Å3_per_atom": 27.62, "density_g_per_cm3": 9.25, "formation_energy_eV_per_atom": -0.526, "band_gap_eV": 0.0, "magnetic_order": "none"}, "structure": {"cell": {"a": 8.856, "c": 6.506}, "sites": [["Lu", "4d", "1/3", "2/3", 0], ["Lu", "6g", 0.2351, 0, 0.25], ["Sn", "6g", 0.6062, 0, 0.25]], "relaxed_in": "BLYP", "starting_structure": "a calculated one from the Materials Project", "before_relaxation": {"space_group": "P6_3/mcm", "cell": {"a": 8.708, "c": 6.368}, "sites": [["Lu", "4d", "1/3", "2/3", 0], ["Lu", "6g", 0.2373, 0, 0.25], ["Sn", "6g", 0.6054, 0, 0.25]]}}, "notes_on_the_results": {"notes": ["Relaxed Lu₅Sn₃: space group P6_3/mcm, 16 atoms in the primitive cell, 27.62 Å³ per atom, 9.25 g/cm³", "Neighbours: Lu1 has 6 Sn at 3.17 Å and 8 Lu (2 at 3.25 and 6 at 3.83 Å). Lu2 has 5 Sn (2 at 3.04, 1 at 3.29 and 2 at 3.54 Å) and 10 Lu (2 at 3.61, 4 at 3.83 and 4 at 3.86 Å). Sn has 9 Lu at 3.04 to 3.54 Å. The shortest Sn–Sn distance is 3.76 Å.", "Formation energy: −0.526 eV per atom, from hcp Lu (space group P6_3/mmc) and grey Sn (space group Fd-3m).", "Magnetism: no moments. No lower state came from starting with parallel spins.", "Band gap (BLYP): none, so it is a metal. The density of states at the Fermi level, averaged over about 0.1 eV, is 0.54 per eV per atom."]}, "run_times": {"this_calculation": ["BLYP single point, 5 runs (16 atoms): from 18 s (36 k-points, spin-polarised) to 52 s (288 k-points) on 4 vCPUs (AMD EPYC), summing to 2.2 min.", "BLYP relaxation (16 atoms, 150 k-points, 6 steps): 25 s on 16 vCPUs (AMD EPYC).", "BLYP single point with band energies (16 atoms, 150 k-points, bands at 68 k-points): 15 s on 16 vCPUs (AMD EPYC).", "Together these used 20 vCPU-minutes."]}}